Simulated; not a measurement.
{"formula": "FeSbS", "space_group": "P2_1/c", "property": "effective masses", "method": {"name": "r²SCAN without spin–orbit coupling or phonons, as the bare bands' conductivity masses, averaged over each edge's carriers at 300 K", "program": "The DFT code and BoltzTraP2 26.3.1"}, "notes": ["A carrier's mass is the harmonic mean over directions.", "The distance to the next band is the least at one k-point, among the states within 0.1 eV of the edge.", "Spin–orbit coupling on its heavy atoms can change the masses markedly.", "Coordinates of k are in the reciprocal axes of the conventional cell."], "caution": "Some of these results are doubtful; see the notes after them.", "structure": {"cell": {"a": 6.018, "b": 5.908, "c": 5.996, "beta": 112.19}, "sites": [["Fe", "4e", 0.1986, 0.0169, 0.1972], ["Sb", "4e", 0.3527, 0.6319, 0.1305], ["S", "4e", 0.1415, 0.137, 0.8288]], "relaxed_in": "r²SCAN", "starting_structure": "a measured one from the Crystallography Open Database"}, "values": {"electron_mass_mₑ": 3.5, "electron_masses_by_direction_mₑ": {"along c": 2.1, "along b": 4.4, "normal to the bc plane": 7.1}, "electron_density_of_states_mass_mₑ": 7.7, "effective_density_of_conduction_states_at_300_K_per_cm3": 5.4e+20, "conduction_bottom_at": "Γ", "distance_to_the_next_conduction_band_eV": 0.0, "hole_mass_mₑ": 2.0, "hole_masses_by_direction_mₑ": {"along b": 1.7, "at 16° from a": 1.7, "at 16° from the normal to the ab plane": 2.9}, "hole_density_of_states_mass_mₑ": 4.1, "effective_density_of_valence_states_at_300_K_per_cm3": 2.1e+20, "valence_top_at": "near k = (0.49, 0, −0.34)", "distance_to_the_next_valence_band_eV": 0.0}, "ground_state": {"method": "r²SCAN", "program": "dft", "energy_above_hull_meV_per_atom": 114, "magnetic_order": "none"}, "notes_on_the_results": {"notes": ["HSE06 puts the conduction bottom near k = (0.16, 0.32, 0.15), so the electrons' masses may differ from these.", "HSE06 puts the valence top at zone-boundary point k = (0.5, 0.5, −0.5), so the holes' masses may differ from these.", "The remaining notes are on the crystal's structure and ground state.", "Without spin–orbit coupling, a narrow gap in r²SCAN of a compound of Sb, Te, Hg or Tl can be too wide as well as too narrow."], "on_the_method": {"known_error": "We have no test on bands as narrow as its electrons', whose masses depend strongly on the functional, and whose real carriers often hop as small polarons."}}, "run_times": {"this_property": ["r²SCAN single point with band energies, 5 runs (12 atoms, 120 k-points): from 9 s (bands at 90 k-points) to 15 s (bands at 320 k-points) on 16 vCPUs (AMD EPYC), summing to 67 s.", "r²SCAN single point with band energies (12 atoms, 120 k-points, bands at 2 k-points): 9 s on 4 vCPUs (AMD EPYC).", "BoltzTraP2, band interpolation and Boltzmann transport (12 atoms, 8 bands, 603 irreducible k-points): 9 s on 4 vCPUs (AMD EPYC).", "Together these used 19 vCPU-minutes."]}}